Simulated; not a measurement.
{"property": "core-level binding energies and their shifts (XPS)", "surface": "bare AlN(10-10)", "series": ["Core levels after adsorption of Pt(MeCp)Me3 on the bare nonpolar faces of hexagonal semiconductors, changing the compound"], "slab": "The slab was cut from the bulk crystal, with 4 bilayers and a bare, relaxed back. The lowest 2 are held. Here its cell has 48 Al, 48 N, Pt, 9 C and 16 H in all, on 0.93 nm², which makes 1.08 of the added species per nm².", "definition": "A binding energy is the energy that takes one electron out of that atom's core shell, with the other electrons relaxed and the nuclei held, as in the main line of an X-ray photoelectron spectrum (XPS). It counts from the clean face's vacuum level, with the substrate's own lines held where they are on the clean face, as spectra are aligned in practice. A measured spectrum counts from the sample's Fermi level, and so lies several eV lower, so it's the distances between the lines here, the substrate's included, that compare with one. A shift is this line less the other, so that a positive one is a higher binding energy. Its initial-state part is the change in the depth of the shell's Kohn–Sham level without a hole, and its final-state part is the rest, which is negative where the hole is better screened. Satellites, multiplets and vibrations are left out.", "method": "Plane-wave PAW DFT in VASP 6.6.1, in r²SCAN, HSE06 and PBEsol, all on that one structure, with a cutoff of 450 eV, real-space projectors, Gaussian smearing of 0.05 eV, the Γ point, and the Coulomb kernel cut off across the vacuum. The PAW files are Al_GW, N_GW, Pt, C and H. Each energy is the difference of two self-consistent total energies, with and without the hole (ΔSCF). The hole is spherical and has no spin, and the rest of the core is frozen. The runs have no spin. The electron leaves the slab. Our own classical correction turns the thin slab, with a hole in every cell, into a thick solid with one hole. It treats the hole as a charge in a layered dielectric (after Komsa and Pasquarello, Phys. Rev. Lett. 110, 095505, 2013), whose permittivity is the slab's own answer to a field in r²SCAN. With a hole the bands' fillings are held, with few or no empty bands, so VASP's warnings of too few bands and of their order are expected. The energy is minimised until a step gains under 3 meV, or for at most 16 steps (twice, if those still gain over 30), in PBEsol from the ground state's orbitals, and then in each other functional from the last one's. That aims at the state which grows out of the ground state, though where the hole pulls an empty level down, electrons can drift into it. Charges are Bader's, from critic2, and count the hole's own. They're only a rough guide to a shift, since a hole makes its atom's basin swell, and the border between two atoms of one element moves easily. So a species' gain of Bader electrons overstates what the hole draws from the slab, most of all where its atom is bonded to the surface. A bond here is a distance within about 0.4 Å of the sum of two covalent radii.", "scale": "The calculation gives only differences, so each functional is made to match one measured line of each element, which no shift depends on: Pt 4f7/2 at 71.07 eV from the Fermi level in platinum (as given by NIST Technical Note 1289), with HSE06 made to match r²SCAN on Pt(MeCp)Me3 gas instead; C 1s at 290.84 eV in CH4 gas (as given by Wang and Chong, 2025); Al 2p3/2 at 72.7 eV from the Fermi level in aluminium (as given by Preobrajenski et al., 2021), with HSE06 made to match r²SCAN on AlCl3 gas instead; N 1s at 405.52 eV in NH3 gas (as given by Jana and Herbert, 2023). ", "known_errors": "Our lab check was on OH, water and small molecules on oxides, half of them on TiO₂. r²SCAN missed 14 measured shifts between two lines of one element in one sample by 0.30 eV on average, or 11% of their mean size (HSE06 by 0.31 eV and PBEsol by 0.29 eV), and by 1.1 at most, and had the right sign in 14 of the 14 of 0.2 eV or more. It missed 4 distances between lines of unlike elements by 0.34 eV on average, or 0.16% (HSE06 by 0.26 eV and PBEsol by 0.53 eV), and by 0.5 at most. That met our own marks. It had no case like this one, with such a species on this sort of substrate, so these values' errors may be larger. A transition metal's own line in a compound is less sure: r²SCAN missed 6 measured shifts of Ti, Cr, Fe and Co between gases by 0.45 eV on average, or 18% (HSE06 by 0.30 eV). The scale of Pt and Al is set in a metallic crystal, and carries over to other materials less well. On such scales r²SCAN's binding energies of gases were off from measurements by -0.1 to +0.1 eV for Sn, -1.2 to -0.3 eV for Ti, -1.1 to -0.3 eV for Cr, +0.3 to +0.4 eV for Fe and +0.2 to +0.9 eV for Co (at most 0.3%), and no other element was tested. A distance between such a line and another element's has that error too, and shifts between like compounds should be surer. On the molecules by which we chose the PAW files, r²SCAN's shifts differed on average from those of all-electron PySCF, whose whole core relaxes, by 0.03 eV for Pt (2%; 3 molecules; 0.05 eV in the final-state part alone), 0.05 eV for C (1%; 10 molecules; 0.03 eV in the final-state part alone), 0.15 eV for Al (6%; 6 molecules; 0.09 eV in the final-state part alone) and 0.04 eV for N (1%; 8 molecules; 0.02 eV in the final-state part alone). In tests on a few insulators and semiconductors, a line moved by 0.03 eV on average and 0.16 at most with the holes twice as far apart, at the same coverage (21 holes, in PBEsol); by 0.03 eV on average and 0.10 at most with a thicker slab (9 holes, in PBEsol); by 0.01 eV on average and 0.08 at most with a finer k-mesh (15 holes, in PBEsol); by 0.03 eV on average and 0.13 at most with a cutoff of 600 eV and exact projectors (9 holes, in r²SCAN). Between our thin slabs of one compound, the distance of the substrate's own lines from each other varies by up to about 0.4 eV (0.7 in SrTiO₃). No shift of a surface species from a free molecule was checked against measurements, and such a one also has the error of the face's vacuum level. The lines are for this coverage, and include the field of the species in the other cells. In three PBEsol tests outside metals, a quarter of the coverage moved a line by 0.14 to 0.37 eV, or 14 to 27% of the species' change to the vacuum level. A line also depends on its structure: bonds 0.02 Å shorter moved one molecule's Hf 4f by 0.22 eV.", "doubts_on_the_structure": ["It counts as whole, but has 4 Pt–C bonds stretched by over 18%, and so has gone part of the way to a reaction."], "substrate": {"about": "Its own lines are of a hole on one atom near the clean slab's middle, which is only 4 Å under its outermost atoms, moved by their initial-state shifts to the mean of that element's atoms there.", "binding_energy_eV": {"Al 2p3/2": {"r²SCAN": 77.53, "HSE06": 77.4, "PBEsol": 77.48}, "N 1s": {"r²SCAN": 401.11, "HSE06": 401.12, "PBEsol": 401.35}}, "electronic_permittivity_in_the_slab's_middle_in_r²SCAN": 4.4, "change_of_the_vacuum_level_from_the_clean_face's_in_r²SCAN_eV": -0.65}, "lines": [{"line": "Pt 4f7/2", "atom": "Pt1", "which_is": "Pt in Pt(MeCp)Me3, bonded to 3 C, and to 2 N of the surface", "atoms_like_it_with_itself": 1, "bond_lengths_ang": {"C": [2.05, 2.05, 2.07], "surface N": [2.33, 2.39]}, "height_over_the_clean_face's_outermost_heavy_atom_ang": 1.9, "binding_energy_eV": {"r²SCAN": 78.88, "HSE06": 78.96, "PBEsol": 78.49}, "shifts": [{"from": "free Pt(MeCp)Me3's Pt bonded to 8 C", "eV": {"r²SCAN": -0.11, "HSE06": -0.04, "PBEsol": -0.21}, "initial-state_part_in_r²SCAN_eV": 1.24, "final-state_part_in_r²SCAN_eV": -1.35}], "in_r²SCAN": {"bader_charge_without_and_with_the_hole_e": [0.54, 0.51], "species'_gain_of_bader_electrons_with_the_hole": 0.38, "correction_for_the_hole's_images_already_included_eV": 3.72}}, {"line": "C 1s", "atom": "C2", "which_is": "C in Pt(MeCp)Me3, bonded to H and 2 C, and to Al of the surface", "atoms_like_it_with_itself": 1, "bond_lengths_ang": {"H": [1.09], "C": [1.41, 1.48], "surface Al": [2.14]}, "height_over_the_clean_face's_outermost_heavy_atom_ang": 1.9, "binding_energy_eV": {"r²SCAN": 289.04, "HSE06": 289.05, "PBEsol": 289.16}, "shifts": [{"from": "free Pt(MeCp)Me3's C bonded to H, 2 C and Pt (the one at 290.20 eV in r²SCAN, 1.41, 1.43 and 2.33 Å from its heavy neighbours)", "eV": {"r²SCAN": -1.15, "HSE06": -1.24, "PBEsol": -1.15}, "initial-state_part_in_r²SCAN_eV": -0.1, "final-state_part_in_r²SCAN_eV": -1.05}], "in_r²SCAN": {"bader_charge_without_and_with_the_hole_e": [-0.39, -1.38], "species'_gain_of_bader_electrons_with_the_hole": 0.19, "correction_for_the_hole's_images_already_included_eV": 3.74}}, {"line": "C 1s", "atom": "C3", "which_is": "C in Pt(MeCp)Me3, bonded to H and 2 C, and to Al of the surface", "atoms_like_it_with_itself": 1, "bond_lengths_ang": {"H": [1.1], "C": [1.41, 1.48], "surface Al": [2.31]}, "height_over_the_clean_face's_outermost_heavy_atom_ang": 1.9, "binding_energy_eV": {"r²SCAN": 289.24, "HSE06": 289.28, "PBEsol": 289.36}, "shifts": [{"from": "free Pt(MeCp)Me3's C bonded to H, 2 C and Pt (the one at 290.01 eV in r²SCAN, 1.42, 1.43 and 2.33 Å from its heavy neighbours)", "eV": {"r²SCAN": -0.77, "HSE06": -0.82, "PBEsol": -0.78}, "initial-state_part_in_r²SCAN_eV": 0.47, "final-state_part_in_r²SCAN_eV": -1.24}], "in_r²SCAN": {"bader_charge_without_and_with_the_hole_e": [-0.44, -1.36], "species'_gain_of_bader_electrons_with_the_hole": 0.21, "correction_for_the_hole's_images_already_included_eV": 3.74}}, {"line": "C 1s", "atom": "C4", "which_is": "C in Pt(MeCp)Me3, bonded to 3 H and Pt", "atoms_like_it_with_itself": 2, "bond_lengths_ang": {"H": [1.09, 1.09, 1.09], "Pt": [2.05]}, "height_over_the_clean_face's_outermost_heavy_atom_ang": 3.5, "binding_energy_eV": {"r²SCAN": 289.04, "HSE06": 289.08, "PBEsol": 289.07}, "shifts": [{"from": "free Pt(MeCp)Me3's C bonded to 3 H and Pt", "eV": {"r²SCAN": -0.24, "HSE06": -0.22, "PBEsol": -0.31}, "initial-state_part_in_r²SCAN_eV": 0.94, "final-state_part_in_r²SCAN_eV": -1.18}], "in_r²SCAN": {"bader_charge_without_and_with_the_hole_e": [-0.16, -1.04], "species'_gain_of_bader_electrons_with_the_hole": 0.34, "range_of_the_like_atoms'_initial-state_shifts_from_this_one_eV": [0.0, 0.06], "correction_for_the_hole's_images_already_included_eV": 3.86}}, {"line": "C 1s", "atom": "C5", "which_is": "C in Pt(MeCp)Me3, bonded to 3 H and Pt", "atoms_like_it_with_itself": 1, "bond_lengths_ang": {"H": [1.09, 1.1, 1.11], "Pt": [2.07]}, "height_over_the_clean_face's_outermost_heavy_atom_ang": 2.1, "binding_energy_eV": {"r²SCAN": 289.98, "HSE06": 290.06, "PBEsol": 289.96}, "shifts": [{"from": "free Pt(MeCp)Me3's C bonded to 3 H and Pt", "eV": {"r²SCAN": 0.71, "HSE06": 0.77, "PBEsol": 0.58}, "initial-state_part_in_r²SCAN_eV": 2.16, "final-state_part_in_r²SCAN_eV": -1.45}], "in_r²SCAN": {"bader_charge_without_and_with_the_hole_e": [-0.17, -1.07], "species'_gain_of_bader_electrons_with_the_hole": 0.21, "correction_for_the_hole's_images_already_included_eV": 3.71}}, {"line": "C 1s", "atom": "C6", "which_is": "C in Pt(MeCp)Me3, bonded to 3 C", "atoms_like_it_with_itself": 1, "bond_lengths_ang": {"C": [1.41, 1.41, 1.49]}, "height_over_the_clean_face's_outermost_heavy_atom_ang": 2.9, "binding_energy_eV": {"r²SCAN": 289.52, "HSE06": 289.61, "PBEsol": 289.58}, "shifts": [{"from": "free Pt(MeCp)Me3's C bonded to 3 C and Pt", "eV": {"r²SCAN": -1.01, "HSE06": -1.03, "PBEsol": -1.1}, "initial-state_part_in_r²SCAN_eV": 0.22, "final-state_part_in_r²SCAN_eV": -1.23}], "in_r²SCAN": {"bader_charge_without_and_with_the_hole_e": [0.03, -1.2], "species'_gain_of_bader_electrons_with_the_hole": 0.24, "correction_for_the_hole's_images_already_included_eV": 3.77}}, {"line": "C 1s", "atom": "C7", "which_is": "C in Pt(MeCp)Me3, bonded to H and 2 C", "atoms_like_it_with_itself": 1, "bond_lengths_ang": {"H": [1.08], "C": [1.39, 1.41]}, "height_over_the_clean_face's_outermost_heavy_atom_ang": 3.5, "binding_energy_eV": {"r²SCAN": 289.04, "HSE06": 289.06, "PBEsol": 289.1}, "shifts": [{"from": "free Pt(MeCp)Me3's C bonded to H, 2 C and Pt (the one at 289.97 eV in r²SCAN, 1.43, 1.43 and 2.33 Å from its heavy neighbours)", "eV": {"r²SCAN": -0.93, "HSE06": -1.0, "PBEsol": -1.0}, "initial-state_part_in_r²SCAN_eV": 0.07, "final-state_part_in_r²SCAN_eV": -1.0}], "in_r²SCAN": {"bader_charge_without_and_with_the_hole_e": [-0.03, -1.23], "species'_gain_of_bader_electrons_with_the_hole": 0.21, "correction_for_the_hole's_images_already_included_eV": 3.85}}, {"line": "C 1s", "atom": "C8", "which_is": "C in Pt(MeCp)Me3, bonded to H and 2 C", "atoms_like_it_with_itself": 1, "bond_lengths_ang": {"H": [1.08], "C": [1.39, 1.41]}, "height_over_the_clean_face's_outermost_heavy_atom_ang": 3.0, "binding_energy_eV": {"r²SCAN": 289.23, "HSE06": 289.3, "PBEsol": 289.26}, "shifts": [{"from": "free Pt(MeCp)Me3's C bonded to H, 2 C and Pt (the one at 290.27 eV in r²SCAN, 1.41, 1.43 and 2.33 Å from its heavy neighbours)", "eV": {"r²SCAN": -1.04, "HSE06": -1.05, "PBEsol": -1.12}, "initial-state_part_in_r²SCAN_eV": 0.2, "final-state_part_in_r²SCAN_eV": -1.24}], "in_r²SCAN": {"bader_charge_without_and_with_the_hole_e": [-0.17, -1.2], "species'_gain_of_bader_electrons_with_the_hole": 0.23, "correction_for_the_hole's_images_already_included_eV": 3.78}}, {"line": "C 1s", "atom": "C9", "which_is": "C in Pt(MeCp)Me3, bonded to 3 H and C", "atoms_like_it_with_itself": 1, "bond_lengths_ang": {"H": [1.09, 1.09, 1.1], "C": [1.49]}, "height_over_the_clean_face's_outermost_heavy_atom_ang": 3.1, "binding_energy_eV": {"r²SCAN": 290.12, "HSE06": 290.13, "PBEsol": 290.05}, "shifts": [{"from": "free Pt(MeCp)Me3's C bonded to 3 H and C", "eV": {"r²SCAN": -0.69, "HSE06": -0.7, "PBEsol": -0.75}, "initial-state_part_in_r²SCAN_eV": 0.49, "final-state_part_in_r²SCAN_eV": -1.18}], "in_r²SCAN": {"bader_charge_without_and_with_the_hole_e": [0.01, -1.15], "species'_gain_of_bader_electrons_with_the_hole": 0.16, "correction_for_the_hole's_images_already_included_eV": 3.88}}, {"line": "Al 2p3/2", "atom": "Al10", "which_is": "surface Al bonded to 3 N, and to C of the species", "atoms_like_it_with_itself": 2, "bond_lengths_ang": {"N": [1.79, 1.89, 1.91], "species C": [2.14]}, "height_over_the_clean_face's_outermost_heavy_atom_ang": 0.0, "binding_energy_eV": {"r²SCAN": 77.54, "HSE06": 77.43, "PBEsol": 77.5}, "shifts": [{"from": "the substrate's own line", "eV": {"r²SCAN": 0.0, "HSE06": 0.03, "PBEsol": 0.02}, "initial-state_part_in_r²SCAN_eV": 0.13, "final-state_part_in_r²SCAN_eV": -0.13}], "in_r²SCAN": {"bader_charge_without_and_with_the_hole_e": [2.37, 2.55], "range_of_the_like_atoms'_initial-state_shifts_from_this_one_eV": [0.0, 0.3], "correction_for_the_hole's_images_already_included_eV": 3.55}}, {"line": "N 1s", "atom": "N11", "which_is": "surface N bonded to 3 Al, and to Pt of the species", "atoms_like_it_with_itself": 2, "bond_lengths_ang": {"Al": [1.81, 1.87, 1.9], "species Pt": [2.39]}, "height_over_the_clean_face's_outermost_heavy_atom_ang": 0.1, "binding_energy_eV": {"r²SCAN": 400.85, "HSE06": 400.91, "PBEsol": 401.13}, "shifts": [{"from": "the substrate's own line", "eV": {"r²SCAN": -0.26, "HSE06": -0.22, "PBEsol": -0.22}, "initial-state_part_in_r²SCAN_eV": 0.04, "final-state_part_in_r²SCAN_eV": -0.3}], "in_r²SCAN": {"bader_charge_without_and_with_the_hole_e": [-2.18, -1.67], "range_of_the_like_atoms'_initial-state_shifts_from_this_one_eV": [0.0, 0.08], "correction_for_the_hole's_images_already_included_eV": 3.55}}], "agreement_of_the_functionals": {"shifts_whose_sign_they_agree_on": 9, "shifts_whose_sign_they_disagree_on": 0, "other_shifts_within_0.1_eV_of_zero_in_one_or_more": 2, "their_mean_span": "0.09 eV, or 14% of the shifts' mean size"}, "clean_face's_top_atoms'_binding_energies_in_r²SCAN_eV": ["N bonded to 3 Al, 0.0 Å deep: 400.17", "Al bonded to 3 N, 0.2 Å deep: 78.31", "Al bonded to 4 N, 0.8 Å deep: 77.14", "N bonded to 4 Al, 0.8 Å deep: 401.69"], "structure": {"about": "In Å, with z along the outward normal. The atoms with lines are numbered, and the rest of the species and the slab's nearest atoms follow.", "cell_ang": [[10.556, 0.0, 0.0], [-4.685, 8.773, 0.0], [0.0, 0.0, 24.0]], "atoms": ["Pt1 0.00 0.00 0.00", "C2 -2.19 2.12 0.06", "C3 -0.77 2.56 0.03", "C4 -1.22 -0.48 1.58", "C5 0.65 -1.95 0.24", "C6 -0.60 3.54 1.03", "C7 -1.85 3.74 1.65", "C8 -2.78 2.86 1.11", "C9 0.65 4.32 1.26", "Al10 -3.07 2.41 -1.87", "N11 -1.50 -0.51 -1.79", "H -2.04 4.48 2.42", "H 1.53 3.77 0.91", "H 0.78 4.54 2.32", "H 0.61 5.28 0.72", "H 0.07 2.11 -0.52", "H -2.46 1.08 -0.12", "H -3.81 2.76 1.42", "H -1.55 0.47 2.01", "H -0.70 -1.05 2.35", "H -2.07 -1.04 1.21", "C 1.43 0.56 1.36", "H 0.95 1.16 2.13", "H 2.18 1.16 0.83", "H 1.91 -0.30 1.82", "H -0.03 -2.74 -0.15", "H 1.64 -2.18 -0.16", "H 0.68 -2.15 1.31", "N -3.97 3.95 -1.93", "Al -0.70 -2.11 -2.06", "Al -0.53 0.77 -2.77", "N -1.41 2.43 -2.80", "Al -3.22 -0.69 -2.57", "N -4.09 1.00 -2.64", "N 1.11 0.87 -1.86", "Al -0.46 3.77 -1.91", "Al 1.99 -0.67 -2.12", "N 0.95 -1.97 -2.82", "N -1.24 5.38 -1.89", "Al -2.85 5.13 -2.72", "Al -5.59 3.67 -2.65", "Al -8.34 2.21 -2.60", "N -4.58 -4.91 -2.64", "Al -1.70 2.98 -4.56", "N -1.82 -3.42 -2.70", "Al -4.40 1.52 -4.51", "N -2.96 -1.19 -4.46", "N -0.24 0.24 -4.56", "N -4.33 -1.95 -1.83", "Al -5.83 0.89 -2.07", "Al -3.53 -3.52 -2.06", "N -6.69 2.42 -1.85"]}, "run_times": ["the ground state of a slab in VASP, in PBEsol and then r²SCAN and then HSE06, with its answer to a field (122 atoms): 495 s on 16 vCPUs (AMD EPYC).", "a core hole of a slab in VASP, in PBEsol and then r²SCAN and then HSE06, 11 runs (122 atoms): 312 to 595 s each on 16 vCPUs (AMD EPYC, Intel Xeon)."]}